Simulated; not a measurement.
{"formula": "C6H9ClN4O5", "space_group": "P-1", "property": "spin–orbit splittings at the band edges", "method": {"name": "r²SCAN with spin–orbit coupling", "program": "dft", "known_error": "In our tests on 11 semiconductors with no atom heavier than tellurium, r²SCAN's split-off energies were typically 5% under the measured ones (in Carrier and Wei, arXiv:cond-mat/0403409), while its gaps are usually too narrow, and its spin splittings have had only one test against measurement (Sakano et al., arXiv:1205.3005)."}, "notes": ["The bands, and so the gap, were made self-consistent with spin–orbit coupling, with no atom moved.", "The crystal has an inversion, which with time reversal keeps every level twofold, so no band's spins are split.", "Coordinates of k are in the reciprocal axes of the conventional cell.", "The remaining notes are on the crystal's structure and ground state.", "In a crystal of molecules, the gap in r²SCAN+rVV10 was typically 35 to 45% narrower than by G₀W₀ in our tests."], "caution": "The crystal's structure or ground state is in some doubt; see the notes after the results.", "structure": {"cell": {"a": 7.946, "b": 7.418, "c": 9.053, "alpha": 76.61, "beta": 73.7, "gamma": 67.2}, "sites": [["C", "2i", -0.0232, 0.2517, 0.0207], ["C", "2i", 0.0774, 0.2492, 0.868], ["C", "2i", 0.0946, 0.0941, 0.106], ["C", "2i", 0.2066, 0.6099, 0.9247], ["C", "2i", 0.3001, 0.4339, 0.0098], ["C", "2i", 0.3267, 0.616, 0.7792], ["H", "2i", 0.044, 0.3416, 0.7617], ["H", "2i", 0.0702, 0.041, 0.2288], ["H", "2i", 0.1174, 0.6815, 0.4727], ["H", "2i", 0.2591, 0.3679, 0.1268], ["H", "2i", 0.316, 0.7251, 0.6772], ["H", "2i", 0.2099, 0.8393, 0.4506], ["H", "2i", 0.3465, 0.056, 0.7774], ["H", "2i", 0.4028, 0.5999, 0.3075], ["H", "2i", 0.4296, 0.7931, 0.0544], ["O", "2i", 0.1065, 0.3449, 0.3896], ["O", "2i", 0.2125, 0.0347, 0.5431], ["O", "2i", 0.2122, 0.7322, 0.4044], ["O", "2i", 0.3539, 0.2715, 0.5163], ["O", "2i", 0.401, 0.1126, 0.3009], ["N", "2i", 0.2403, 0.1, 0.8693], ["N", "2i", 0.2548, 1.0033, 1.0132], ["N", "2i", 0.4627, 0.3433, 0.9198], ["N", "2i", 0.479, 0.4535, 0.7802], ["Cl", "2i", 0.2703, 0.1911, 0.4377]], "relaxed_in": "r²SCAN+rVV10", "starting_structure": "a measured one from the Crystallography Open Database"}, "values": {"r²SCAN_gap_without_the_coupling_eV": 3.62, "r²SCAN_gap_with_the_coupling_eV": 3.62, "valence_top_at": "zone-boundary point k = (0, 0.5, 0.5)", "conduction_bottom_at": "zone-boundary point k = (0, 0.5, 0)", "valence_spin_splitting_meV": 0, "valence_spin_splitting_coefficient_α_eV_Å": 0, "conduction_spin_splitting_meV": 0, "conduction_spin_splitting_coefficient_α_eV_Å": 0}, "ground_state": {"method": "r²SCAN+rVV10", "program": "dft", "energy_above_hull_meV_per_atom": 537, "magnetic_order": "none"}, "notes_on_the_results": {"notes": ["Without the coupling, neither edge is a threefold level that lies clear of the other bands, so no split-off energy is given.", "The remaining notes are on the crystal's structure and ground state.", "The crystal's relaxation moved far from the starting structure.", "Its volume ends 7% smaller and its cell's c ends 8% shorter than in the measured structure from which it began. The calculation leaves out thermal and zero-point expansion."]}, "run_times": {"this_property": ["r²SCAN single point, 2 runs (50 atoms): 6 s (3×3×3 k-mesh) and 24 s (100 k-points) on 16 vCPUs.", "r²SCAN single point with band energies, 3 runs (50 atoms, 3×3×3 k-mesh): from 12 s (bands at 30 k-points) to 24 s (bands at 94 k-points) on 16 vCPUs (AMD EPYC), summing to 50 s.", "r²SCAN+SOC single point with band energies (50 atoms, 3×3×3 k-mesh, with a search for the band edges over many further k-points): 28 s on 16 vCPUs (Intel Xeon).", "Together these used 29 vCPU-minutes."]}}